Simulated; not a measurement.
{"formula": "BaTi10O20", "space_group": "P-1", "property": "surface energy and band edges", "of": {"face": "(1 1 -1)", "termination": "Ba, with 5 O at 0.36 Å beneath it as cut"}, "method": {"name": "r²SCAN+U (U = 1.4 eV on Ti) on a slab", "program": "dft"}, "notes": ["The cut parts a slightly buckled plane of atoms, and a face that ends in the whole plane can have very different values.", "The cut breaks 6.7 Ba–O (2.94 to 3.29 Å) and 6.7 Ti–O (1.91 to 1.95 Å) bonds per nm², for the two new faces together.", "In the slab, the orbitals that have a U started from the crystal's own filling. The free atoms were slightly shaken. The outer ions' other fillings weren't searched, and one may lie lower.", "The slab is bare and stoichiometric. A learned potential (PET-OMat) chose its cut and starting positions, from which r²SCAN+U relaxed it.", "The remaining notes are on the crystal's structure and ground state.", "r²SCAN+U can choose the wrong magnetic order, or give one to a crystal that really has none.", "A U can give moments to a compound with one d electron that really has none, as it does the metal SrVO₃, and VO₂, whose ions really pair."], "caution": "Some of these results are doubtful; see the notes after them.", "values": {"surface_energy_J_per_m2": null, "ionisation_energy_eV": null, "electron_affinity_eV": null}, "structure": {"cell": {"a": 8.441, "b": 10.354, "c": 10.372, "alpha": 88.41, "beta": 68.31, "gamma": 67.2}, "sites": [["Ba", "2i", 0.0015, 0.3004, 0.2927], ["Ti", "2i", 0.1788, 0.2141, 0.6827], ["Ti", "2i", 0.1799, 0.8092, 0.2805], ["Ti", "2i", 0.18, 0.6044, 0.0819], ["Ti", "2i", 0.1893, 0.3984, 0.8898], ["Ti", "2i", 0.1898, 1.0009, 0.4856], ["Ti", "2i", 0.4757, 0.4508, 0.2647], ["Ti", "2i", 0.4762, 0.05, 0.8672], ["Ti", "2i", 0.4819, 0.8449, 0.6637], ["Ti", "2i", 0.4913, 0.6403, 0.457], ["Ti", "2i", 0.4927, 0.2476, 0.0659], ["O", "2i", 0.0407, 0.6123, 0.9684], ["O", "2i", 0.0453, 0.0088, 0.3675], ["O", "2i", 0.0422, 0.4077, 0.7626], ["O", "2i", 0.0465, 0.2023, 0.5625], ["O", "2i", 0.0431, 0.8049, 0.1728], ["O", "2i", 0.2946, 0.4006, 0.0346], ["O", "2i", 0.2957, 0.7992, 0.4228], ["O", "2i", 0.3014, -0.0001, 0.6172], ["O", "2i", 0.3044, 0.191, 0.8107], ["O", "2i", 0.2968, 0.6063, 0.221], ["O", "2i", 0.3515, 0.524, 0.4781], ["O", "2i", 0.3547, 0.3112, 0.2664], ["O", "2i", 0.3603, 0.1189, 0.0639], ["O", "2i", 0.3656, 0.7162, 0.6642], ["O", "2i", 0.3657, 0.9173, 0.8623], ["O", "2i", 0.3647, 0.444, 0.7322], ["O", "2i", 0.3653, 0.0459, 0.3329], ["O", "2i", 0.3711, 0.2434, 0.5314], ["O", "2i", 0.368, 0.6458, 0.9383], ["O", "2i", 0.3736, 0.8437, 0.1349]], "relaxed_in": "r²SCAN+U (U = 1.4 eV on Ti)", "starting_structure": "a calculated one from the Materials Project", "slab": {"atoms": 186, "thickness_A": 15.4, "surface_cell": {"a": 10.52, "b": 14.86, "gamma": 73.7}}}, "ground_state": {"method": "r²SCAN+U", "program": "dft", "energy_above_hull_meV_per_atom": 11, "magnetic_order": "ferromagnetic", "kind_of_order_is_decided_in_this_method": false}, "notes_on_the_results": {"notes": ["The slab, or the cell that it's set against, may not have kept the crystal's state of spins and orbitals. So its figures are unreliable, and none is given as a value.", "The remaining notes are on the crystal's structure and ground state.", "The magnetic order is undecided, since the lowest states are too close to rank with confidence.", "The gap depends on the order: in r²SCAN+U and on the same k-points, another state, with opposed spins and no net moment, has a gap that is 0.08 eV wider."], "on_the_method": {"known_error": "None applies, since it gives no value."}}, "run_times": {"this_property": ["The learned potential PET-OMat, first guess at the structure, which DFT may not use (62 atoms): 13 s on 4 vCPUs (Intel Xeon).", "The learned potential PET-OMat, screening and relaxations of candidate slabs, 8 runs: from 8 s (at most 96 atoms) to 21 min (at most 200 atoms, 12 faces) on 16 vCPUs (AMD EPYC), summing to 39 min.", "r²SCAN+U relaxation in a fixed cell, 7 runs (spin-polarised): from 4.2 min (62 atoms, 48 k-points, 8 steps) to 30 min (124 atoms, 9 k-points, cell with vacuum, 14 steps) on 16 vCPUs, summing to 1.9 h.", "r²SCAN+U relaxation in a fixed cell, 3 runs (186 atoms, 6 k-points, spin-polarised, cell with vacuum): from 12 min (8 steps) to 56 min (13 steps) on 32 vCPUs (Intel Xeon), summing to 1.9 h.", "r²SCAN+U single point, 11 runs (spin-polarised): from 45 s (62 atoms, 42 k-points) to 8.8 min (186 atoms, 12 k-points, cell with vacuum) on 16 vCPUs, summing to 43 min.", "r²SCAN+U single point with band energies, 3 runs (spin-polarised): from 25 s (62 atoms, 12 k-points, bands at 1 k-point) to 37 min (186 atoms, 12 k-points, bands at 17 k-points, cell with vacuum) on 16 vCPUs, summing to 38 min.", "HSE06 single point with band energies (62 atoms, 8 k-points, bands at 2 k-points, spin-polarised): 2.6 min on 32 vCPUs (Intel Xeon).", "HSE06 single point (124 atoms, 4 k-points, spin-polarised, cell with vacuum): 6.4 h on 32 vCPUs (Intel Xeon).", "Together these used 329 vCPU-hours.", "These runs were for 6 cuts of its faces together."]}}